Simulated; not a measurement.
{"formula": "Rb2La2PaSe6", "space_group": "C2/m", "property": "magnetic ground state among collinear orders", "method": {"name": "r²SCAN+rVV10", "program": "dft", "known_error": "On compounds of Ce, Yb and the actinides in our tests, it told rightly whether a magnet has a net moment or is an antiferromagnet in 29 of 41, and gave moments to 30 of 43 that have no magnetic order. Its competing phases and elements may have used any of our builds. Put on one zero, their energies agreed within 0.13 meV per atom in nine of ten, but about one magnetic run in fifty ended in another state."}, "notes": ["The moments are spins alone, and a site's is that within a sphere whose radius is about 0.4 of its atom's shortest bond.", "The values with spin–orbit coupling rest on a further run, with no atom moved and the spins started along c. All the others leave it out.", "Few compounds of Pa have been made, so a missing competing phase is likelier than usual.", "A partly filled 5f shell has several states in r²SCAN, and a calculation can end in one that is up to 0.1 eV per atom above the lowest, with another gap and another ranking of the magnetic orders.", "The moments on protactinium are the spins alone, without the orbital moment, which opposes the spin and is usually as large or larger. The real moments on protactinium, and their order, may be quite different, or they may vanish.", "r²SCAN puts the filled 5f levels of protactinium too high and the empty ones too low, so the real gap may be much wider than r²SCAN's.", "With spin–orbit coupling a gap in r²SCAN+rVV10 is usually too narrow, so it needn't be nearer the real one than the gap without."], "caution": "Some of these results are doubtful; see the notes after them.", "values": {"magnetic_order": "ferromagnetic", "kind_of_order_is_decided_in_this_method": false, "net_moment_μB_per_formula_unit": 1.0, "magnetisation_T": 0.03, "site_moments_μB": {"Pa": 0.96}, "with_spin_orbit": {"sizes_of_spin_moments_μB": {"Pa": 0.88}, "net_spin_moment_μB_per_formula_unit": 0.93}, "without_it_on_the_same_k_points": {"sizes_of_spin_moments_μB": {"Pa": 0.96}, "net_spin_moment_μB_per_formula_unit": 1.0}, "list_of_orders": [{"order": "parallel spins", "energy_meV_per_magnetic_atom": 0}, {"order": "spins opposed in none of the Pa–Pa pairs at 7.52 Å and all at 8.37 Å", "energy_meV_per_magnetic_atom": 0.0}, {"order": "spins opposed in half of the Pa–Pa pairs at 7.52 Å and none at 8.37 Å", "energy_meV_per_magnetic_atom": 1.2}, {"order": "spins opposed in half of the Pa–Pa pairs at 7.52 Å and all at 8.37 Å", "energy_meV_per_magnetic_atom": 1.3}, {"order": "spins opposed in all of the Pa–Pa pairs at 7.52 Å and none at 8.37 Å", "energy_meV_per_magnetic_atom": 1.4}]}, "structure": {"cell": {"a": 7.568, "b": 13.003, "c": 8.374, "beta": 107.76}, "sites": [["Rb", "4g", 0, 0.1703, 0], ["La", "4h", 0, 0.3342, 0.5], ["Pa", "2c", 0, 0, 0.5], ["Se", "4i", 0.2496, 0, 0.3016], ["Se", "8j", 0.2265, 0.1604, 0.6982]], "relaxed_in": "r²SCAN+rVV10", "starting_structure": "a calculated one from the Alexandria database"}, "ground_state": {"method": "r²SCAN+rVV10", "program": "dft", "energy_above_hull_meV_per_atom": 33}, "notes_on_the_results": {"notes": ["By their coarse meshes of k-points, the list's energies can be several meV off.", "The magnetic order is undecided, since the lowest states are too close to rank with confidence. One of them has opposed spins and no net moment, and the values are for another. The spins lie 7.5 Å or more apart and hardly couple, so they would be paramagnetic at all but the lowest temperatures.", "This is the lowest state found from seven collinear starts. The list's distances and energies, per Pa, are from rougher runs with fewer k-points, on the structure relaxed from parallel spins. With the full k-points, and relaxed only where that promised a gain, the best other state lies within 0.1 meV per Pa of it. The list leaves out further states, from +1.5 up."]}}